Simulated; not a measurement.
{"formula": "Sc4Zn", "space_group": "I4/mmm", "property": "orbital make-up of the electronic states", "method": {"name": "r²SCAN, with Löwdin's projections of the states", "program": "our DFT code", "known_error": "In our tests on 61 crystals, our DFT code and VASP agreed within 0.05 eV on a centre and 1 point on a share nine times in ten, but another choice of orbitals often changes a share by 10 to 60% of itself, and typically moves a centre by 0.1 eV, or by 0.3 for an early metal's d and 0.7 for a metal's p."}, "notes": ["Our DFT code projects the states on free atoms' orbitals, made orthogonal by Löwdin's method, and our own script averages over energy, so counts and shares are approximate.", "A shell's centre is the mean energy of the middle 80% of its filled states, over all its element's atoms, and its marks are the means around their 10% and 90% points. Its count includes its share of the bonds, so a formally empty shell has one too.", "In our tests against measurement (in arXiv:1505.05245 and arXiv:2007.11150), r²SCAN put the d states of Zn and Cd 1.6 to 3.2 eV too high.", "Energies are from the Fermi level, and states are counted down to −17 eV. A shell may have gaps between its marks, so its centre is a mean and needn't be a level. Weight in a distant band can pull a mark far out, and the centre too.", "Densities of states are of both spins, and are converged to about 5%, except beside narrow peaks and in dips. Those at the Fermi level are averaged over about 0.1 eV, so beside a steep edge they take in its tail.", "The rest of the states lies in shells that aren't named, such as most elements' outer s, or in no orbital, as between the atoms. Most metals' empty p shells aren't projected on, so their neighbours' counts and shares take in part of that weight.", "The d shell of Sc is wide enough to take in part of the neighbours' states, so its weight in the filled states and at the Fermi level can be too high.", "The remaining notes are on the crystal's structure and ground state.", "r²SCAN can give a metal moments that are too large, or that the real one lacks, and can choose the wrong order."], "caution": "The crystal's structure or ground state is in some doubt; see the notes after the results.", "structure": {"cell": {"a": 3.308, "c": 20.713}, "sites": [["Sc", "4e", 0, 0, 0.193], ["Sc", "4e", 0, 0, 0.4177], ["Zn", "2a", 0, 0, 0]], "relaxed_in": "r²SCAN", "starting_structure": "a calculated one from the Alexandria database"}, "values": {"filled_shells": {"Sc 3d": {"electrons_per_atom": 1.9, "centre_eV": -0.96, "lower_mark_eV": -2.7, "upper_mark_eV": -0.2}, "Zn 3d": {"electrons_per_atom": 9.9, "centre_eV": -7.15, "lower_mark_eV": -7.3, "upper_mark_eV": -7.0}}, "states_at_the_fermi_level_per_eV_per_atom": 0.83, "mean_states_per_eV_per_atom_in_ranges_from_the_fermi_level": {"−1.5 to 0 eV": 1.02, "−0.3 to 0 eV": 1.06, "0 to 0.3 eV": 0.77, "0 to 1.5 eV": 1.19}, "shares_at_the_fermi_level_percent": {"Sc 3d": 80, "the rest": 20}, "states_at_the_fermi_level_per_eV_per_atom_of_its_element": {"Sc 3d": 0.83, "Zn 3d": 0.014}}, "ground_state": {"method": "r²SCAN", "program": "our DFT code", "energy_above_hull_meV_per_atom": 56, "magnetic_order": "ferromagnetic", "kind_of_order_is_decided_in_this_method": false}, "notes_on_the_results": {"notes": ["Within 1.5 eV of the Fermi level the density of states, per eV and atom and averaged over about 0.1 eV, is highest (1.76) at +1.40 eV. Within 1.5 eV of the Fermi level it is lowest (0.70) at −1.20 eV.", "The remaining notes are on the crystal's structure and ground state.", "The magnetic order is undecided, since the lowest states are too close to rank with confidence."]}, "run_times": {"this_property": ["Our DFT code, r²SCAN single point with density of states (5 atoms, 11×11×11 k-mesh, 20×20×20 k-mesh for the density of states, spin-polarised): 42 s on 16 vCPUs (AMD EPYC)."]}}